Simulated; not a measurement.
{"property": "capture of carriers at a defect's level", "host": "hafnon, HfSiO₄", "formula": "HfSiO4", "space_group": "I4_1/amd", "defect": "Co on a site of Hf", "symbol": "Co_Hf", "level": "(-2/-3)", "series": ["Capture at the levels of Co_Hf in hafnon, HfSiO₄", "Capture at the (-2/-3) level of Co_Hf in hafnon, HfSiO₄, alone and with a neighbouring defect", "Capture at the (-2/-3) level of defects on a site of Hf in hafnon, HfSiO₄", "Capture at the (-2/-3) level of Co on a cation's site, in several hosts"], "method": "Every value is calculated by DFT, and not measured, in our plane-wave PAW DFT code. Each is under its method's name: the screened hybrid HSE06; DD-r²SCAN, which is r²SCAN with a share of 1/ε∞ = 0.269 of unscreened exact exchange; the middle-range hybrid HISS; or plain r²SCAN, whose gap is too narrow. The cell has 180 sites, on r²SCAN's lattice, with one mean-value k-point and smooth cutoffs centred on 510 eV (HSE06 and HISS) and 540 eV (DD-r²SCAN and r²SCAN). Each charge's start came from a search of many sites, shapes and spins in r²SCAN and HSE06. HSE06 relaxed those starts. To find two states that a downhill path joins, one charge's structure is then given the other charge and relaxed. Each method relaxed both states at those spins, and followed each along the line through the minima, with closed shells kept unpolarised. Lower electronic states were searched for at both minima's structures, and not at the other points. The points take a looser SCF tolerance than the default, which moved a test's energy by under 0.2 meV. Where the carrier leaves its orbital on the defect, the difference of the two curves is extended as a straight line. Levels have Kumagai and Oba's correction (Phys. Rev. B 89, 195205), and count from that method's own band edges. The ions beyond the cell are added, as a second vibration that a point charge displaces, to the relaxation energies, Huang–Rhys factors, light, barriers and cross-sections. Cross-sections follow Alkauskas, Yan and Van de Walle (Phys. Rev. B 90, 075202), on each method's anharmonic curves. All take HSE06's electron–phonon coupling with the bands within 26 meV of the edge, uncorrected for the cell's charge, and a point charge's Sommerfeld factor at HSE06's harmonic mean mass. That analysis is by our own code. There is no spin–orbit coupling, dispersion term, vibrational entropy or narrowing of the gap by vibrations.", "lab_check": {"result": "This kind missed most of the marks that were set before it was compared with measurements. Only its levels passed. The figures are HSE06's, mostly for Si, Ge and GaN, and no gate oxide or silicon nitride was checked.", "levels": "Passed in HSE06 and DD-r²SCAN, and missed in the other two. 55 of 57 were found, and missed by 0.13 eV on average (10% of the gap), and by up to 0.67. DD-r²SCAN's missed by 0.13, HISS's by 0.18 and r²SCAN's by 0.28. Differences within a host missed by 0.14 eV, which is 90% of their mean size, though those over 0.2 eV had the right sign in 93% of pairs. The only three in oxides (Ga₂O₃ and ZnO) were all about 0.4 eV too shallow (34 to 71% of their depth). HSE06's gaps of GaN and AlN are 8% too narrow, and the other hybrids' 5 to 16% too wide. Oxides' gaps may be further off.", "relaxation_energies": "Missed. 20 were too large by 0.17 eV on average (53% of the measured mean), as an offset and not a factor, and the other hybrids' were larger still. In GaN about 0.07 eV of that comes from how the measured ones are defined. Changes within a host were good to 28%, and those over 0.1 eV had the right sign in 96% of pairs. Ten phonon energies were 37% too low, largely as they leave out the ions beyond the cell.", "light": "Missed. All 16 energies were too low, by 0.45 eV on average (17%; DD-r²SCAN's missed by 12% and HISS's by 11%) and by up to 1.3 in ZnO, though changes over 0.2 eV within a host all had the right sign. Ten widths in GaN were within 11% on average, but their order was unreliable.", "cross_sections": "Missed badly. 30 of 44 got a value. The 16 that release under three times their relaxation energy were off by a median factor of 10, and by up to 10⁵. The other 14 were off by a median factor of about 6,000, and by up to 10¹⁰ or more, nearly all too low, as were all 7 at attractive centres.", "barriers": "Missed. The cross-sections' own had a value for only 11, which missed by 0.02 eV on average, or as much as their size. Of the 16 classical barriers on the curves, 8 were under 0.1 eV, and the rest were 0.12 to 2.3 eV. So a high barrier or a small cross-section here doesn't show that the real capture is slow."}, "known_error": "A random sample, of 69 levels of 25 defects, was repeated in HSE06 in a cell about twice as large, at one k-point. In gaps over 2 eV the levels moved by 0.3% of the gap on average, the relaxation energies by 1.5% of their mean and the barriers by 5% of theirs. In narrower gaps those were 1.3%, 7% and 27%, the last mostly in a few cases. Cross-sections typically moved under twofold, but at worst by over 10⁵ (in Ge). By the later, fuller set of those repeats, about one in nine distances between the minima, and one in seven Huang–Rhys factors, moved by 10% or more. Searching 26 crossings in all coordinates changed their barriers by about 20% of their mean, and lowered 5 by over 0.1 eV. In a small cell, VASP's HSE06 repeated 172 sums of the two relaxation energies to 0.3% of their mean in the wider gaps, and to 0.5% in the narrower. In one more it ended in another electronic state, and was 55% higher. A barrier that rests on an extended curve is rough. Searching 47 defects again, with three times the random moves, found a state that was over 0.1 eV lower at 5 of their 154 stable charges (3%), all in oxides.", "definitions": "Q is the mass-weighted distance along the straight line from the higher charge's minimum (x = 0) to the lower's (x = 1). A charge's relaxation energy is its energy at the other's structure above its own minimum. Its phonon energy is from the cell's curvature along Q about that minimum, and its Huang–Rhys factor counts the phonons in its relaxation. A barrier on the curves is the least classical energy at which the two states meet, with the carrier at its band's edge. Tunnelling or a crossing off the line can make a real activation energy far lower, and a repulsive centre's field adds to it. Marcus's is (released − λ)²/4λ, for the mean relaxation energy λ, where the two are within twofold. A capture is inverted if it releases more than the final charge's relaxation energy. Light's energies are vertical ones, between the level and that band's edge. They're given where they lie in the gap and both charges keep the carrier on the defect, and don't show that it glows. A width is at half height, for a Gaussian. It takes one vibration along the line for all those in the cell, and so is narrower than they would give wherever soft and stiff ones both take part. A cross-section is for direct capture by many phonons alone, into one final structure, and is the coefficient over √(3kT/m), with the density-of-states mass. It leaves out capture through excited or hydrogen-like states, other vibrations, Auger capture and light, so a real one can be far larger. The carrier is taken to be in its band, though many oxides trap holes by themselves. A host's atom between the sites, with an empty site beside it, has sometimes just swung aside by about 1 Å, with its bonds whole. A small v is a vacancy.", "notes_with_values_in_HSE06_unless_they_name_another_method": ["Some of these results are doubtful; see the notes after them."], "band_gap_eV": {"HSE06": 7.24, "DD-r²SCAN": 8.59, "HISS": 8.21, "r²SCAN": 5.99}, "level_above_valence_band_eV": {"HSE06": 7.14, "DD-r²SCAN": 8.18, "HISS": 7.89, "r²SCAN": 5.97}, "distance_between_the_minima_u½Å": {"HSE06": 2.79, "DD-r²SCAN": 2.64, "HISS": 2.57, "r²SCAN": 2.79}, "longest_move_of_an_atom_Å": {"HSE06": 0.29, "DD-r²SCAN": 0.26, "HISS": 0.25, "r²SCAN": 0.3}, "part_of_each_relaxation_energy_from_ions_beyond_the_cell_eV": 0.31, "states": [{"charge": -2, "net_spin_μB": 3, "structure_in_HSE06": "One Co lies on an 8-fold site of Hf, with 8 O at 2.05 to 2.65 Å.", "relaxation_energy_eV": {"HSE06": 1.13, "DD-r²SCAN": 1.13, "HISS": 1.13, "r²SCAN": 1.05}, "phonon_energy_meV": {"HSE06": 31, "DD-r²SCAN": 33, "HISS": 34, "r²SCAN": 29}, "Huang_Rhys_factor": {"HSE06": 30.0, "DD-r²SCAN": 28.0, "HISS": 28.0, "r²SCAN": 28.0}}, {"charge": -3, "net_spin_μB": 2, "structure_in_HSE06": "One Co lies 0.37 Å from an 8-fold site of Hf, with 6 O at 2.15 to 2.28 Å and 1 Si at 2.64 Å.", "relaxation_is_a_rough_one_from_an_extended_curve_in": "HSE06 and r²SCAN", "relaxation_energy_eV": {"HSE06": 1.05, "DD-r²SCAN": 1.09, "HISS": 1.04, "r²SCAN": 0.81}, "phonon_energy_meV": {"HSE06": 28, "DD-r²SCAN": 30, "HISS": 31, "r²SCAN": 24}, "Huang_Rhys_factor": {"HSE06": 30.0, "DD-r²SCAN": 30.0, "HISS": 27.0, "r²SCAN": 24.0}}], "electron_capture": {"reaction": "Co_Hf(-2) + e⁻ → Co_Hf(-3)", "centre": "repulsive", "energy_released_eV": {"HSE06": 0.1, "DD-r²SCAN": 0.41, "HISS": 0.32, "r²SCAN": 0.03}, "barrier_rests_on_an_extended_curve_in": "r²SCAN", "Marcus's_barrier_eV": {"HSE06": 0.23, "DD-r²SCAN": 0.11, "HISS": 0.13, "r²SCAN": 0.22}, "absorbed_light_that_frees_the_carrier_eV": {"HSE06": 1.23, "DD-r²SCAN": 1.53, "HISS": 1.46, "r²SCAN": 1.07}, "no_cross_section": "No usable electron–phonon coupling was obtained."}, "hole_capture": {"reaction": "Co_Hf(-3) + h⁺ → Co_Hf(-2)", "centre": "attractive", "energy_released_eV": {"HSE06": 7.14, "DD-r²SCAN": 8.18, "HISS": 7.89, "r²SCAN": 5.97}, "barrier_rests_on_an_extended_curve_in": "HSE06, DD-r²SCAN, HISS and r²SCAN", "barrier_on_the_curves_eV": {"HSE06": "over 2.5", "DD-r²SCAN": "over 2.5", "HISS": "over 2.5", "r²SCAN": "over 2.5"}, "Marcus's_barrier_eV": {"HSE06": "over 2.5", "DD-r²SCAN": "over 2.5", "HISS": "over 2.5", "r²SCAN": "over 2.5"}, "emitted_light_eV": {"HSE06": 6.01, "DD-r²SCAN": 7.05, "HISS": 6.75, "r²SCAN": 4.92}, "its_width_at_0_K_eV": {"HSE06": 0.55, "DD-r²SCAN": 0.55, "HISS": 0.55, "r²SCAN": 0.54}, "no_cross_section": "No usable electron–phonon coupling was obtained."}, "agreement_between_methods": {"the_level_lies": {"in the gap's upper half": "HSE06, DD-r²SCAN, HISS and r²SCAN"}, "the_lower_barrier_on_the_curves_is": {"the electron's": "HSE06, DD-r²SCAN, HISS and r²SCAN"}, "the_electron's_capture_is": {"not inverted": "HSE06, DD-r²SCAN, HISS and r²SCAN"}, "the_hole's_capture_is": {"inverted": "HSE06, DD-r²SCAN, HISS and r²SCAN"}, "range_of_λ_among_the_hybrids_as_percent_of_its_mean": 2}, "atoms_in_HSE06": {"orbital_that_takes_the_carrier": "By Löwdin's projections at x = 0.5 and one k-point, which can make like atoms differ, it has 93% on Co1 (mostly d), and 0% on the half of the atoms that is furthest from the defect.", "bonds_and_near_distances_that_change_most_Å_from_-2_to_-3": ["O7–Co1 2.388 → 2.850", "O2–Co1 2.144 → 2.283", "O3–Co1 2.145 → 2.275", "O1–Co1 2.051 → 2.148", "O6–Co1 2.324 → 2.237", "O5–Co1 2.323 → 2.242"], "columns": "atom | place at x = 0, in Å from the defect's middle | move to x = 1, in Å | moments at x = 0 and 1, in μB | Bader charges likewise", "nearest_atoms": ["Co1 | 0.00 0.00 0.00 | 0.00 -0.09 -0.27 | 2.77 1.92 | 1.52 0.87", "O1 | 0.00 2.03 -0.29 | 0.00 0.03 0.02 | 0.03 0.01 | -1.53 -1.54", "O2 | -2.09 -0.11 0.47 | -0.07 0.01 -0.01 | 0.03 0.01 | -1.54 -1.54", "O3 | 2.09 -0.11 0.47 | 0.07 0.02 -0.01 | 0.03 0.01 | -1.54 -1.54", "O4 | 0.00 -2.18 -0.27 | 0.00 -0.06 -0.01 | 0.02 0.01 | -1.54 -1.54", "O5 | -1.27 -0.08 -1.94 | -0.08 -0.01 -0.12 | 0.02 0.01 | -1.54 -1.55", "O6 | 1.27 -0.08 -1.94 | 0.08 -0.01 -0.12 | 0.02 0.01 | -1.54 -1.55", "O7 | 0.00 1.15 2.09 | 0.00 0.10 0.15 | 0.02 0.00 | -1.54 -1.53", "O8 | 0.00 -1.43 2.23 | 0.00 0.00 0.01 | 0.00 0.00 | -1.54 -1.54"]}, "curves_in_HSE06": {"columns": "x | Q in u½Å | the cell's energy in eV above its own minimum, of Co_Hf(-2) | of Co_Hf(-3). Brackets mark a point that the curve leaves out, as one charge's electrons are changing their state there or before it, and a dash one that wasn't obtained.", "points": ["-1.42 | -3.97 | 2.689 | –", "-1.12 | -3.13 | 1.460 | –", "-0.78 | -2.18 | 0.638 | –", "-0.40 | -1.12 | 0.155 | (0.891)", "0.00 | 0.00 | 0.000 | (0.654)", "0.25 | 0.70 | 0.054 | 0.412", "0.50 | 1.39 | 0.213 | 0.181", "0.75 | 2.09 | 0.472 | 0.045", "1.00 | 2.79 | 0.828 | 0.000", "1.44 | 4.02 | 1.684 | 0.134", "1.94 | 5.40 | (2.959) | 0.595", "2.44 | 6.81 | – | 1.406", "2.96 | 8.24 | – | 2.626"]}, "host_crystal": {"primitive_cell_Å": ["3.2906 3.2906 2.9854", "-3.2906 -3.2906 2.9854", "3.2906 -3.2906 -2.9854"], "supercell_matrix": [[3, 1, 1], [-1, 0, 2], [-2, -3, -2]], "nearest_image_Å": 13.7, "means_over_directions_in_r²SCAN": {"optical_permittivity": 3.72, "static_permittivity": 11.6, "mean_longitudinal_optical_phonon_meV": 95}, "masses_of_one_band_and_valley_in_HSE06": {"electron": {"density_of_states": 6.1, "harmonic_mean": 2.6}, "hole": {"density_of_states": 3.6, "harmonic_mean": 2.3}}}, "notes_on_the_results": {"notes_with_values_in_HSE06_unless_they_name_another_method": ["In DD-r²SCAN a second electron changes its orbital between the two states, so a real capture probably passes through an excited state.", "In HISS the carrier changes its orbital on the defect between the minima. The curves keep to one orbital, so barriers beyond that change are less sure.", "With no defect, this host traps electrons in HSE06, and this level is little deeper than that, if at all. "]}, "run_times": ["HSE06 relaxation and search for lower electronic states in our DFT code, 3 runs (180 atoms): 36 to 81 s each on one H100.", "HSE06 in our DFT code: both charges' relaxations, the points of both curves, and the searches for lower electronic states (180 atoms): 474 s on one H100.", "HSE06 relaxation of the perfect supercell, and band edges in the primitive cell, in our DFT code (180 atoms): 23 s on one H200.", "HSE06 electron–phonon couplings with the band edges in our DFT code (180 atoms): 213 s on one H100.", "DD-r²SCAN in our DFT code: both charges' relaxations, the points of both curves, and the searches for lower electronic states (180 atoms): 628 s on one H100.", "DD-r²SCAN relaxation of the perfect supercell, and band edges in the primitive cell, in our DFT code (180 atoms): 21 s on one H200.", "HISS in our DFT code: both charges' relaxations, the points of both curves, and the searches for lower electronic states (180 atoms): 562 s on one H100.", "HISS relaxation of the perfect supercell, and band edges in the primitive cell, in our DFT code (180 atoms): 57 s on one H200.", "r²SCAN in our DFT code: both charges' relaxations, the points of both curves, and the searches for lower electronic states (180 atoms): 3,080 s on 32 vCPUs (AMD EPYC 9755).", "r²SCAN relaxation of the perfect supercell, and band edges in the primitive cell, in our DFT code (180 atoms): 29 s on 32 vCPUs (AMD EPYC)."]}